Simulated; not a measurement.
{"formula": "Bi(SeO3)Cl", "space_group": "P2_12_12_1", "property": "Seebeck coefficient against doping and temperature", "of": {"carriers": "electrons"}, "method": {"name": "Boltzmann equation at a constant relaxation time, on HSE06's bands with spin–orbit coupling, as our own script fitted them to its levels and r²SCAN's", "program": "The DFT code and BoltzTraP2 26.3.1", "known_error": "In our only tests with gaps over 1 eV in r²SCAN, on three oxides and TiCoSb, whose gaps reach 2.2 eV, it fell short of all 14 measured coefficients, typically by a third. Our checks add no k-points between the lines that a note describes, so a value can occasionally be off by several times what they show, above all where many bands cross near an edge, as in a supercell."}, "notes": ["Each mass is that of one parabolic band with as many electrons and the same conductivity or Seebeck coefficient.", "The values without an axis are for grains of all orientations side by side.", "While one sign of carrier conducts, the coefficient depends on how the relaxation time changes with energy, and not on its length. The second set of values has scattering in proportion to the density of states, which in doped crystals missed measurements by more, nearly always falling short, and sometimes had the wrong sign.", "The highest power factor is sought among the dopings of 10¹⁷ to 10²¹ per cm³ that give the coefficient the carriers' own sign, and leave the Fermi level within 0.5 eV of the gap.", "Doping only moves the Fermi level in the static crystal's bands, which is crude at 10²¹ per cm³. Phonon drag and polarons are left out, and whether the crystal can be so doped or so heated isn't calculated.", "The remaining notes are on the crystal's structure and ground state.", "With spin–orbit coupling a gap in r²SCAN is usually too narrow, so it needn't be nearer the real one than the gap without."], "structure": {"cell": {"a": 6.537, "b": 7.998, "c": 8.651}, "sites": [["Bi", "4a", 0.0347, 0.1947, 0.3274], ["Se", "4a", 0.1546, 0.0935, 0.9494], ["Cl", "4a", 0.2477, 0.5175, 0.8553], ["O", "4a", 0.1174, 0.8887, 0.3531], ["O", "4a", 0.1693, 0.8789, 0.9653], ["O", "4a", 0.2346, 0.1549, 0.1286]], "relaxed_in": "r²SCAN", "starting_structure": "a calculated one from the Materials Project"}, "values": {"net_doping_per_cm3": [1e+18, 1e+19, 1e+20, 1e+21], "seebeck_coefficient_microvolt_per_K": {"300 K": [-621, -424, -240, -97], "600 K": [-725, -526, -330, -144], "900 K": [-765, -566, -369, -174]}, "seebeck_coefficient_with_scattering_by_density_of_states_microvolt_per_K": {"300 K": [-522, -325, -144, -51], "600 K": [-649, -451, -259, -105], "900 K": [-715, -517, -321, -144]}, "seebeck_coefficient_by_axis_microvolt_per_K": {"a": {"300 K": [-611, -414, -232, null], "600 K": [-706, -507, -311, null], "900 K": [-744, -546, -348, -152]}, "b": {"300 K": [-606, -410, -227, -109], "600 K": [-743, -545, -350, -178], "900 K": [-800, -602, -405, -215]}, "c": {"300 K": [-630, -433, -248, -97], "600 K": [-723, -524, -328, -137], "900 K": [-755, -556, -358, -159]}}, "conductivity_over_relaxation_time_1e18_per_ohm_m_s": {"300 K": [0.013, 0.13, 1.2, 8.5], "600 K": [0.0087, 0.087, 0.85, 7.2], "900 K": [0.0069, 0.069, 0.68, 6.1]}, "conductivity_over_relaxation_time_by_axis_1e18_per_ohm_m_s": {"a": {"300 K": [0.0064, 0.063, 0.58, null], "600 K": [0.0039, 0.039, 0.38, null], "900 K": [0.0028, 0.028, 0.28, 2.3]}, "b": {"300 K": [0.0086, 0.085, 0.77, 5.0], "600 K": [0.0059, 0.059, 0.58, 5.2], "900 K": [0.0054, 0.054, 0.53, 5.1]}, "c": {"300 K": [0.023, 0.23, 2.2, 17], "600 K": [0.016, 0.16, 1.6, 13], "900 K": [0.013, 0.13, 1.2, 11]}}, "fermi_level_above_the_conduction_band_bottom_eV": {"300 K": [-0.12, -0.06, 0.01, 0.1], "600 K": [-0.31, -0.19, -0.07, 0.07], "900 K": [-0.52, -0.34, -0.16, 0.04]}, "conductivity_mass_in_electron_masses": {"300 K": [2.2, 2.2, 2.4, 3.3], "600 K": [3.2, 3.3, 3.3, 3.9], "900 K": [4.1, 4.1, 4.1, 4.6]}, "seebeck_mass_in_electron_masses": {"300 K": [2.7, 2.7, 2.9, 3.5], "600 K": [3.0, 3.0, 3.0, 2.9], "900 K": [2.7, 2.7, 2.7, 2.5]}, "highest_power_factor_over_relaxation_time_1e10_W_per_m_K2_s": {"300 K": 9.1, "600 K": 16, "900 K": 19}, "doping_at_that_power_factor_per_cm3": {"300 K": 5e+20, "600 K": 7e+20, "900 K": 9e+20}, "seebeck_coefficient_at_that_power_factor_microvolt_per_K": {"300 K": -141, "600 K": -178, "900 K": -187}, "gap_of_these_bands_eV": 4.07}, "ground_state": {"method": "r²SCAN", "program": "dft", "energy_above_hull_meV_per_atom": 0, "magnetic_order": "none"}, "notes_on_the_results": {"notes": ["The bands are r²SCAN's, corrected by a fit to HSE06's own levels at 36 k-points. Near the edges the fit misses a point that is left out of it by about 3 meV, on average.", "The bands have a gap of 4.07 eV, against a gap of 3.36 eV in r²SCAN with spin–orbit coupling.", "Within 0.3 eV of their bottom, the conduction bands have minima at a point near k = (0.27, 0, 0) (2 valleys, in one spin–orbit branch), at Γ (one valley, in one spin–orbit branch, 0.04 eV higher), at a point near k = (0, 0.5, 0.25) (2 valleys, 0.07 eV higher), at the zone-boundary point k = (0.5, 0.5, 0) (one valley, 0.13 eV higher) and further off at other points. Here k is in the reciprocal axes of the conventional cell. Valleys with a barrier of under 15 meV between them count as one. Where the coupling parts the spins, a valley that is named for a point may lie beside it. Where two bands cross, the interpolation can make the crossing look like a valley.", "The sums count the calculated bands' states within 1.2 eV of the band edges, with BoltzTraP2's limit on the Fermi function's argument (fd._FD_XMAX) set to 60. For the second set, our script finds the mean squared velocity at each energy in bins of 0.005 meV, on up to eight randomly shifted k-meshes.", "BoltzTraP2 interpolated the bands from 326 k-points that symmetry leaves distinct, and misses further points near the edges by about 1 meV. The crystal's lattice planes lie up to 8.7 Å apart, so each k-point near a band edge was put on a line of 12 across the zone, at right angles to those planes. As a check, the sums were repeated with lines of half as many, and with a Fourier series that is smoother from one line to the next, each time with other random shifts. That changes the given tables of Seebeck coefficients and conductivities by 5% or less, with a coefficient's size taken as at least 86 μV/K and at most 500. Any that it changes by over 5%, or doesn't give, is null, as is an axis's coefficient wherever its conductivity is. So is any mass or power factor that rests on one, or itself changes by over 10%, or whose best doping isn't settled.", "The remaining notes are on the crystal's structure and ground state.", "Without spin–orbit coupling, a wide gap in r²SCAN of an oxide of Bi is typically within about 10% of the measured edge of absorption."]}, "run_times": {"this_property": ["r²SCAN+SOC single point with band energies, 7 runs (24 atoms, 24 k-points): from 19 s (bands at 6 k-points) to 77 s (bands at 26 k-points) on 16 vCPUs, summing to 6.0 min.", "Gaussian-process model of a hybrid's correction to the bands, 3 runs: 2 s each on 4 vCPUs (AMD EPYC), summing to 6 s.", "HSE06+SOC single point with band energies, 5 runs (24 atoms, 12 k-points, bands at 6 k-points, light settings): 4.4 to 7.3 min each on 32 vCPUs (Intel Xeon), summing to 29 min.", "r²SCAN+SOC single point with band energies, 4 runs (24 atoms, 24 k-points): from 76 s to 5.7 min (both of those: bands at 58 k-points) on 16 vCPUs (Intel Xeon), summing to 13 min.", "BoltzTraP2, band interpolation and Boltzmann transport, 3 runs (24 atoms, 36 bands): from 29 s (326 irreducible k-points) to 42 s (185 irreducible k-points) on 4 vCPUs (AMD EPYC), summing to 1.8 min.", "BoltzTraP2, band interpolation and search for valleys (24 atoms, 36 bands, 101 irreducible k-points): 4 s on 4 vCPUs (AMD EPYC).", "Together these used 21 vCPU-hours."]}}